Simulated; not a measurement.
{"formula": "TlOsOCl4", "space_group": "C2/m", "property": "band gap", "method": {"name": "HSE06, without phonons or spin–orbit coupling", "program": "dft", "known_error": "In our one test on a magnet of a 4d or 5d metal HSE06's gap was about 2 eV wider than the measured one, and in 44 magnetic insulators of 3d metals it missed by 0.7 eV on average."}, "notes": ["Whether the gap is direct is judged in the zone of the magnetic cell, which is twice as large as the crystal's primitive cell and folds its bands.", "Spin–orbit coupling, which is left out, may narrow this gap.", "In our tests on 202 insulators with thallium, it took 0.15 eV off the gap in the median, and up to 1.0.", "HSE06 with spin–orbit coupling isn't set up here for magnets.", "An atomic sphere holds only a third to three quarters of a 4d or 5d ion's spin.", "The remaining notes are on the crystal's structure and ground state.", "The ground state's two gaps alone don't show whether spin–orbit coupling has inverted the bands.", "The magnetic orders were compared without spin–orbit coupling, which is strong on Os, and can change which is lowest.", "r²SCAN+rVV10 can choose the wrong magnetic order, or give one to a crystal that really has none."], "caution": "The crystal's structure or ground state is in some doubt; see the notes after the results.", "structure": {"cell": {"a": 11.926, "b": 3.726, "c": 7.319, "beta": 108.94}, "sites": [["Tl", "2a", 0, 0, 0], ["Os", "2d", 0, 0.5, 0.5], ["O", "2c", 0, 0, 0.5], ["Cl", "4i", 0.3509, 0, 0.1975], ["Cl", "4i", 0.3588, 0, 0.6577]], "relaxed_in": "r²SCAN+rVV10", "starting_structure": "a guess, made by putting other elements into another crystal's structure, and relaxing or resizing it with learned potentials"}, "values": {"band_gap_eV": 1.03, "gap_type": "indirect", "least_direct_gap_eV": 1.09, "band_gap_with_spin_orbit_eV": null, "sizes_of_the_largest_moments_within_atomic_spheres_μB": {"Os": 1.03}}, "ground_state": {"method": "r²SCAN+rVV10", "program": "dft", "energy_above_hull_meV_per_atom": 0, "band_gap_eV": 0.12, "band_gap_with_spin_orbit_eV": 0.11, "magnetic_order": "antiferromagnetic"}, "notes_on_the_results": {"notes": ["The remaining notes are on the crystal's structure and ground state.", "Against the structure on which the magnetic orders were first compared, the lowest one's relaxation strains the crystal by up to 1.2%."]}, "run_times": {"this_property": ["HSE06 single point with band energies, 2 runs (14 atoms, 36 k-points, spin-polarised): 66 s (bands at 7 k-points) and 72 s (bands at 8 k-points) on 16 vCPUs (Intel Xeon)."]}}